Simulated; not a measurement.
{"fragment": "SiCl4", "formula": "SiCl4", "covered_by": "F*, 25 in the cell, or 16.3 a nm²", "face": "NbSi₂(10-12)", "about": "Part of a network of reactions for the thermal atomic layer deposition of NbSi2 on itself. The slab was cut from the crystal at rev-vdW-DF2's lattice (a = 4.810, c = 6.607 Å), and is 7.6 Å thick, with its lowest 52% of atoms held and Si outermost. In rev-vdW-DF2 it had the lowest surface energy, by only 1 to 3%, of 24 endings of 6 low-index faces that aren't polar, each in its smallest cell, at chemical potentials midway between those of the film's equilibria with its two neighbouring solids. In rev-vdW-DF2's tests of this slab with Cl, CO and an adatom, a finer k-mesh than the energies' moved an energy of adsorption by up to 0.006 eV (0.5%), a wider cell (where the site was the same) by 0.01 eV (1.0%), and more held layers by 0.03 eV (2.5%), where the percentages are of those energies' mean size.", "method": "Plane-wave PAW DFT in our DFT code. rev-vdW-DF2 made the structures and vibrations, from starts that learned potentials proposed, and r²SCAN+rVV10, optB88-vdW and RPBE are single points on those structures. optB88-vdW is close kin to rev-vdW-DF2, so their agreement shows little. RPBE has no dispersion, so it binds large fragments too weakly, to the slab and to each other. A star marks what is adsorbed. Energies are electronic, with no zero-point energy unless they say so. PET-MAD ran with D3 dispersion. The slab is Nb27Si60, with its lowest 45 atoms held, in a cell of 1.53 nm² by 27.5 Å, with a dipole correction. Its k-mesh is 2×2 shifted for structures and 3×3 shifted for energies, which are extrapolated from a Gaussian smearing of 0.2 eV. Each energy had a search for lower electronic states. rev-vdW-DF2's also tested for a magnet, and the other methods have spin only where it found one. In a bond or a structure the slab's atoms are marked (s) and the layer's (l), and z is from the slab's highest atom under the layer alone. Atoms count as bonded within 1.22 times the sum of their covalent radii plus 0.1 Å, and hollows of different stacking aren't told apart. Wavenumbers are with the slab held still, so by the reduced mass the stretch of a bond to one of its atoms is too low, by up to about half where that atom is much the lighter. The layer is held still too, so the stretch of a heavy atom's bond to one of its light atoms can be several times too low. The layer's copies are spectators, and whatever the equation names is added to them. Every structure has that same count, which stay whole on the slab but are arranged anew, and its energy is taken against the layer alone, as its own search arranged it, which needn't be the lowest way. What is added can squeeze the spectators into the rest of a small cell, which can cost more than on a wide face at this coverage. Only a metal atom that is added, bare or in a complex, may bond to spectators, and not if one of its ligands is their like. Any other bond to one counts as another species, and so as another step. Whether such a layer would form, or last at a process's temperature, isn't tested here.", "the_layer_alone_in_rev-vdW-DF2": {"copies_by_their_bonds": {"F to 1 Si": 13, "F to 1 Nb and 1 Si": 10, "F to 2 Nb and 1 Si": 2}, "copies_under_a_slab_atom": 3, "it_rebuilds_the_face": "It moves atoms of the slab by up to about 1.6 Å."}, "known_errors": ["Against 9 binding energies of H, O and small molecules on Ru, Rh and Ir, derived from measurements, the mean absolute error was 0.33 eV (29% of the mean size) in rev-vdW-DF2, 0.49 (43%) in r²SCAN+rVV10, 0.33 (29%) in optB88-vdW and 0.29 (25%) in RPBE. In rev-vdW-DF2, all of them were too strong. RPBE's error is mostly that of NH₃ and two alkanes, which it binds too weakly or not at all. In rev-vdW-DF2, 7 differences between them of over 0.2 eV (0.61 on average) were 25% off, and 100% had the right sign. So rev-vdW-DF2 missed our pass mark (0.2 eV and 25%, with differences under 50% off and 85% right in sign). Trends between faces are barely tested. No measured case had a halogen, a precursor or a large ligand, or was on Mo or a compound.", "That check is of clean faces. Among spectators only two values were checked, water's binding among O on Ru and CO's barrier to burning among O on Rh (with 0.44 of a layer, against the measured 0.5), and the mean absolute error was 0.18 eV (20% of the mean size) in rev-vdW-DF2, 0.33 (37%) in r²SCAN+rVV10, 0.18 (21%) in optB88-vdW and 0.27 (30%) in RPBE. These are too few for a pass.", "A lower arrangement may exist. A fragment that is no step's reactant has seldom had such a start.", "Of 161 random states and tops on covered faces, a search twice as long from another seed found one lower by over 0.1 eV for 29 (18%), by 1.12 eV at most, and only a higher one for 25. It found one for 1 of the 2 that had none.", "In 14 random cases with no spin in the narrower cells, VASP's r²SCAN+rVV10 gave the saddles' heights over their two ends within 0.008 eV of this program's on average (1.0% of their mean size), and 0.04 eV at worst."], "search": "The learned potential PET-MAD relaxed 112 starts, and then 64 changes to the lowest. The starts brought the free molecule down onto the layer or into a hole in it, or took its poses from the clean face, so a lower form may lie behind a barrier. Some were set aside, as one of the slab's atoms left its site (16 starts). Another learned potential relaxed the lowest again. DFT relaxed 5 of the proposed structures.", "reaction": "SiCl4(g) → SiCl4*", "its_energy_eV": {"covered": {"rev-vdW-DF2": -0.31, "r²SCAN+rVV10": -0.37, "optB88-vdW": -0.46, "RPBE": 0.16, "range": "0.62 eV, 191% of their mean size (0.15 eV without RPBE)", "signs": "differ, but only by RPBE's"}, "clean": {"rev-vdW-DF2": -0.41, "r²SCAN+rVV10": -0.41, "optB88-vdW": -0.52, "RPBE": 0.22}}, "rise_from_the_clean_face_eV": {"rev-vdW-DF2": 0.09, "r²SCAN+rVV10": 0.05, "optB88-vdW": 0.05, "RPBE": -0.06, "range": "0.15 eV, of values near zero (0.04 eV without RPBE)", "signs": "differ, but only by RPBE's"}, "in_rev-vdW-DF2": {"bonded": "it lies clear of the slab", "bonded_on_the_clean_face": "no bond to the slab", "bonds_to_the_slab_Å": "none, and the nearest contact is 4.00 Å", "own_bonds_Å": {"Cl1–Si2": 2.04, "Si2–Cl3": 2.03, "Si2–Cl4": 2.03, "Si2–Cl5": 2.04}, "bader_charge_e": 0.03, "bader_charges_e": {"Cl1": -0.7, "Si2": 2.87, "Cl3": -0.71, "Cl4": -0.71, "Cl5": -0.71}, "work_function_eV": {"the_layer_alone": 6.38, "with_it": 6.32}, "wavenumbers_cm-1": "7 14 26 30 35 43 139 142 207 208 209 396 581 590 594", "to_the_nearest_spectators_Å": ["Cl1–F(l) 3.32", "Cl5–F(l) 3.40", "Cl4–F(l) 3.40"], "structure_Å": "Cl1 0.00 0.00 3.03; Si2 -0.87 -1.54 4.04; Cl3 -1.25 -0.97 5.95; Cl4 0.38 -3.15 4.05; Cl5 -2.63 -2.05 3.14; F(l) 2.06 -0.33 0.46; F(l) -1.68 -0.83 0.11; F(l) -0.02 -2.91 0.67"}, "doubts": ["Some of these results are doubtful; see the notes after them."], "notes_on_the_results": {"doubts": ["SiCl4*, with the layer, moves an atom of the slab by about 2.16 Å, so it doesn't simply lie on the face as that was cut."]}, "run_times": ["a search for a fragment's layers with the learned potential PET-MAD (123 atoms): 4,929 s on 16 vCPUs (AMD EPYC).", "anneals by molecular dynamics, and relaxations with a learned potential, and not DFT (112 atoms): 161 s on one shared H100.", "relaxations with a learned potential, and not DFT, 2 runs (112 to 117 atoms): 2 to 3 s each on one shared H100.", "rev-vdW-DF2 relaxation of a slab in our DFT code, 10 runs (112 to 117 atoms): 57 to 648 s each on 16 vCPUs (AMD EPYC, Intel Xeon).", "rev-vdW-DF2 single point on a slab in our DFT code, with a search for lower electronic states, 6 runs (112 to 117 atoms): 45 to 737 s each on 16 vCPUs (AMD EPYC, Intel Xeon).", "a search for a fragment's poses with the learned potential PET-MAD (92 atoms): 521 s on 16 vCPUs (AMD EPYC).", "a search for a fragment's poses among spectators with the learned potential PET-MAD (117 atoms): 1,442 s on 16 vCPUs (Intel Xeon).", "r²SCAN+rVV10 single point on a slab in our DFT code, with a search for lower electronic states, 3 runs (112 to 117 atoms): 152 to 438 s each on 16 vCPUs (AMD EPYC, Intel Xeon).", "optB88-vdW single point on a slab in our DFT code, with a search for lower electronic states, 3 runs (112 to 117 atoms): 56 to 193 s each on 16 vCPUs (AMD EPYC, Intel Xeon).", "RPBE single point on a slab in our DFT code, with a search for lower electronic states, 3 runs (112 to 117 atoms): 39 to 50 s each on 16 vCPUs (AMD EPYC).", "rev-vdW-DF2 force constants of an adsorbate by finite differences in our DFT code (117 atoms): 479 s on 16 vCPUs (AMD EPYC)."]}